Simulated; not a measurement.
{"step": "Co(CO)2(NO)* → Co(CO)2* + NO*", "face": "CoSi₂(111)", "about": "Part of a network of reactions for the thermal atomic layer deposition of CoSi2 on itself. The slab was cut from the crystal at rev-vdW-DF2's lattice (a = 5.349 Å), and is 10.7 Å thick, with its lowest 50% of atoms held and Si outermost. In rev-vdW-DF2 it had the lowest surface energy of 18 endings of 9 low-index faces that aren't polar, each in its smallest cell, at chemical potentials midway between those of the film's equilibria with its two neighbouring solids. In rev-vdW-DF2's tests of this slab with Cl, CO and an adatom, a finer k-mesh than the energies' moved an energy of adsorption by up to 0.02 eV (1.6%), a wider cell (where the site was the same) by 0.01 eV (1.2%), and more held layers by 0.09 eV (7.5%), where the percentages are of those energies' mean size.", "method": "Plane-wave PAW DFT in our DFT code. rev-vdW-DF2 made the structures and vibrations, from starts that learned potentials proposed, and r²SCAN+rVV10, optB88-vdW and RPBE are single points on those structures. optB88-vdW is close kin to rev-vdW-DF2, so their agreement shows little, and RPBE has no dispersion, so it binds large fragments too weakly. A star marks what is adsorbed. Each fragment is alone in its cell on a clean face, where a film that grows is crowded and rough. Energies are electronic, with no zero-point energy unless they say so. The slab is Co36Si72, with its lowest 54 atoms held, in a cell of 1.12 nm² by 27.5 Å, with a dipole correction. Its k-mesh is 2×2 shifted for structures and 3×3 shifted for energies, which are extrapolated from a Gaussian smearing of 0.2 eV. Each energy had a search for lower electronic states. rev-vdW-DF2's also tested for a magnet, and the other methods have spin only where it found one. Wavenumbers are with the slab held still, so by the reduced mass the stretch of a bond to one of its atoms is too low, by up to about half where that atom is much the lighter. Reactants and products are each at their lowest found, and apart, from runs that aren't among those timed here. Atoms count as bonded within 1.22 times the sum of their covalent radii plus 0.1 Å, and hollows of different stacking aren't told apart.", "search": "The learned potential PET-MAD began 18 scans and 40 guesses with the bonds half made, and refined the lowest, which it also tried at 24 other places. Another learned potential climbed from 32 copies of the lowest tops. DFT tried 3 of the lowest paths, and a lower one may exist. Moves between sites and conformers are taken to be faster than the step. One calculator jumped between all these structures, which is the likely cause of any warning on its trajectory's energy.", "known_errors": ["Against 15 barriers of small molecules on Ru, Rh, Ir and NiAl, derived from measurements (three are those of functionals that match molecular beams, one of them RPBE), the mean absolute error was 0.41 eV (46% of the mean size) in rev-vdW-DF2, 0.50 (55%) in r²SCAN+rVV10, 0.35 (39%) in optB88-vdW and 0.16 (18%) in RPBE. On average rev-vdW-DF2 put the 7 from the gas 0.56 eV (77%) too low, the 5 splittings on the surface 0.29 eV (31%) too low and the 3 recombinations 0.28 eV (22%) too high. In rev-vdW-DF2, 29 differences between them of over 0.2 eV (0.87 on average) were 58% off, and 86% had the right sign. So rev-vdW-DF2 missed our pass mark (0.2 eV and 25%, with differences under 50% off and 85% right in sign). RPBE met it. Trends between faces are barely tested. No measured case had a halogen, a precursor or a large ligand, or was on Mo or a silicide.", "In all 26 whole reactions that were checked against tabulated enthalpies (of metal halides, carbonyls and RuO₄), all four methods put the way from the gaseous precursor to the film too far uphill, by a mean 1.6 to 1.9 eV a molecule (47% to 57% of the mean size). Their spread doesn't show this error, and how it's shared among the steps is unknown.", "A random 162 steps were searched again on PET-MAD alone, about three times as hard and from another seed. In rev-vdW-DF2 its top was over 0.1 eV lower (about 14% of a typical barrier) in 24, and that much higher in 11. Only 10 of the lower ones were converged saddles that lead to the products, and those were at most 0.5 eV lower.", "As a test of the program alone, VASP made r²SCAN+rVV10 single points on the same structures for 1099 steps of smaller fragments without spin. Its barriers differed from our DFT code's by a mean 0.004 eV (0.6% of their mean size), and by at most 0.03."], "outcome": "On the lowest proposed path DFT couldn't converge this step's saddle, so the barrier is only an estimate, which may be too high or too low. The top is no stationary point: DFT relaxed it with its reacting coordinates held where PET-MAD's path was highest, and with springs on any other bond within the adsorbate that was about to part. ", "in_rev-vdW-DF2": {"apart": {"Co(CO)2*": "Co to 3 Co and 4 Si; C to 1 Co", "NO*": "N to 1 Co and 1 Si; O to 1 Si"}, "at_the_top": {"bonds_to_the_slab_Å": {"Co1–Si(s)": [2.35, 2.42, 2.61], "Co1–Co(s)": [2.64, 2.69, 2.71], "N6–Co(s)": [1.86], "N6–Si(s)": [2.33], "O7–Si(s)": [1.75]}, "own_bonds_Å": {"Co1–C2": 1.75, "C2–O3": 1.15, "Co1–C4": 1.77, "C4–O5": 1.15, "N6–O7": 1.4}, "bader_charge_e": -1.32, "bader_charges_e": {"Co1": 0.32, "C2": 0.92, "O3": -1.09, "C4": 0.92, "O5": -1.09, "N6": -0.41, "O7": -0.88}, "work_function_eV": {"clean": 5.15, "with_it": 5.4}, "d_band_centre_of_the_bonded_atoms_when_clean_eV": -1.26, "largest_move_of_a_slab_atom_Å": 0.32, "structure_Å": "Co1 0.00 0.00 1.07; C2 0.57 1.14 2.28; O3 0.86 1.87 3.12; C4 -1.08 -0.89 2.16; O5 -1.72 -1.34 3.01; N6 1.77 -1.75 1.27; O7 0.94 -2.83 1.61; Si(s) -0.01 -0.21 -1.53; Co(s) -1.72 -1.37 -0.51; Co(s) 1.71 -1.31 -0.53; Co(s) -0.01 1.94 -0.72; Si(s) 1.92 0.95 -0.06; Si(s) -1.91 0.90 0.03; Si(s) 0.00 -2.76 0.13"}}, "notes": ["Co(CO)2(NO)* has no energy, as it relaxed to Co(CO)(NO)* + CO*."], "run_times": ["a search for a fragment's poses with the learned potential PET-MAD (115 atoms): 1,880 s on 16 vCPUs (AMD EPYC).", "a search for a step's saddles with the learned potential PET-MAD (115 atoms): 4,108 s on 16 vCPUs (AMD EPYC).", "rev-vdW-DF2 search for a saddle and its ends in our DFT code, with the learned potential PET-MAD choosing the steps (115 atoms): 2,148 s on 16 vCPUs (AMD EPYC).", "rev-vdW-DF2 relaxation of a slab in our DFT code (108 atoms): 32 s on 16 vCPUs (AMD EPYC).", "rev-vdW-DF2 single point on a slab in our DFT code, with a search for lower electronic states, 3 runs (108 to 115 atoms): 19 to 369 s each on 16 vCPUs (AMD EPYC).", "r²SCAN+rVV10 single point on a slab in our DFT code, with a search for lower electronic states, 2 runs (108 to 115 atoms): 115 to 212 s each on 16 vCPUs (AMD EPYC).", "optB88-vdW single point on a slab in our DFT code, with a search for lower electronic states, 2 runs (108 to 115 atoms): 45 to 76 s each on 16 vCPUs (AMD EPYC).", "RPBE single point on a slab in our DFT code, with a search for lower electronic states, 2 runs (108 to 115 atoms): 34 to 56 s each on 16 vCPUs (AMD EPYC).", "searches for saddles and their ends with a learned potential, and not DFT (115 atoms): 32 s on one shared H100.", "rev-vdW-DF2 force constants of an adsorbate by finite differences in our DFT code, 2 runs (115 atoms): 415 to 678 s each on 16 vCPUs (AMD EPYC)."]}